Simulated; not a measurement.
{"formula": "Ta4Pt5Ge5", "space_group": "I-4", "property": "orbital make-up of the electronic states", "method": {"name": "r²SCAN, with Löwdin's projections of the states", "program": "our DFT code", "known_error": "In our tests on 61 crystals, our DFT code and VASP agreed within 0.05 eV on a centre and 1 point on a share nine times in ten, but another choice of orbitals often changes a share by 10 to 60% of itself, and typically moves a centre by 0.1 eV, or by 0.3 for an early metal's d and 0.7 for a metal's p."}, "notes": ["Our DFT code projects the states on free atoms' orbitals, made orthogonal by Löwdin's method, and our own script averages over energy, so counts and shares are approximate.", "A shell's centre is the mean energy of the middle 80% of its filled states, over all its element's atoms, and its marks are the means around their 10% and 90% points. Its count includes its share of the bonds, so a formally empty shell has one too.", "Energies are from the valence-band top, and states are counted down to −12 eV, or −17 for Ta 5d, Ge 4s and Ge 4p. A shell may have gaps between its marks, so its centre is a mean and needn't be a level. Weight in a distant band can pull a mark far out, and the centre too.", "The shares of the highest filled and the lowest empty state are means over any states that are degenerate with them. Those within 0.3 eV can differ, since a flatter band nearby can outweigh that state.", "The rest of the states lies in shells that aren't named, such as most elements' outer s, or in no orbital, as between the atoms. Most metals' empty p shells aren't projected on, so their neighbours' counts and shares take in part of that weight.", "These states are calculated without spin–orbit coupling, which would split Pt 5d and Ta 5d.", "The remaining notes are on the crystal's structure and ground state.", "In an intermetallic compound, boride, carbide or silicide of a transition metal, the gap in r²SCAN can be too wide as well as too narrow."], "structure": {"cell": {"a": 9.462, "c": 6.032}, "sites": [["Ta", "8g", 0.0993, 0.2002, 0.25], ["Pt", "2a", 0, 0, 0], ["Pt", "8g", 0.1057, 0.7111, 0.4851], ["Ge", "2c", 0, 0.5, 0.25], ["Ge", "8g", 0.0914, 0.216, 0.754]], "relaxed_in": "r²SCAN", "starting_structure": "a calculated one from the Open Quantum Materials Database"}, "values": {"filled_shells": {"Ta 5d": {"electrons_per_atom": 3.8, "centre_eV": -2.68, "lower_mark_eV": -6.3, "upper_mark_eV": -0.3}, "Pt 5d": {"electrons_per_atom": 8.7, "centre_eV": -4.32, "lower_mark_eV": -5.7, "upper_mark_eV": -2.4}, "Ge 4s": {"electrons_per_atom": 1.5, "centre_eV": -8.53, "lower_mark_eV": -10.1, "upper_mark_eV": -2.8}, "Ge 4p": {"electrons_per_atom": 3.0, "centre_eV": -2.93, "lower_mark_eV": -6.0, "upper_mark_eV": -0.4}}, "shares_within_0.3_eV_of_the_valence_band_top_percent": {"Ta 5d": 43, "Ge 4p": 34, "Pt 5d": 16, "Ge 4s": 1, "the rest": 6}, "shares_within_0.3_eV_of_the_conduction_band_bottom_percent": {"Ta 5d": 81, "Ge 4p": 7, "Pt 5d": 6, "Ge 4s": 3, "the rest": 4}, "shares_of_the_highest_filled_state_percent": {"Ta 5d": 42, "Ge 4p": 35, "Pt 5d": 16, "Ge 4s": 1, "the rest": 6}, "shares_of_the_lowest_empty_state_percent": {"Ta 5d": 88, "Ge 4s": 4, "Pt 5d": 3, "Ge 4p": 3, "the rest": 3}}, "ground_state": {"method": "r²SCAN", "program": "our DFT code", "energy_above_hull_meV_per_atom": 0, "magnetic_order": "none"}, "run_times": {"this_property": ["Our DFT code, r²SCAN single point with density of states (14 atoms, 5×5×5 k-mesh, 11×11×11 k-mesh for the density of states): 2.2 min on 16 vCPUs (Intel Xeon)."]}}